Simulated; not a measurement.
{"property": "binding of a point defect to a dislocation", "host": "InP", "host_structure": "zinc-blende", "dislocation": "perfect 60° dislocation", "burgers_vector": "1/2⟨110⟩, 4.18 Å long", "line": "⟨110⟩", "glide_plane": "{111}", "core": "In core", "form": "glide set, with a 5/7 ring and a single period (rings as seen along the line)", "defect": "Bi in place of P", "series": ["Substitutes for P, and its vacancy, at the perfect 60° dislocation (In core) in InP, by defect", "Bi in place of P at the dislocations of InP, by dislocation"], "definition": "The defect's energy in the perfect crystal less that at its best place found at the core, each over the same cell without it, so that a positive value means attraction. The defect is defined by the atoms added and removed, and may take any shape. The main value has the Fermi level at the middle of each method's own gap, and on each side the charge that HSE06 makes stable there, among those found. The cores' own bands keep their filling.", "cell": "A periodic cell of 576 atoms, 16.7 Å long along the line, has two straight dislocations of opposite sign. Each lies 20 Å from the nearest other, and the cell was strained to cancel its mean stress, except along the line. They were begun undissociated, and the cell is too small for widely split partials. The two cores are chemically unlike, and can carry opposite charges, which shifts each one's electrostatic potential. One dislocation takes the defect.", "method": "Plane-wave PAW DFT in our DFT code, at 0 K, with no vibrations or spin–orbit coupling. Every run has a cutoff of 330 eV (the middle of its fade, and below the program's default for many elements) and Gaussian smearing of 0.01 eV. r²SCAN relaxed the structures, at its own lattice. The values in HSE06 and a dielectric-dependent r²SCAN hybrid (10.3% exact exchange, which is 1/ε∞ in r²SCAN) are single points on those. Each supercell's energy follows our DFT code's search for lower electronic states, magnetic ones included. The reference is a perfect supercell of 576 atoms with the same length along the line. Forces are under 0.02 eV/Å, at the k-point (¼, ¼, ¼). Charged cells have Kumagai and Oba's correction, with r²SCAN's static permittivity (a mean of 12.7), and the two cells are aligned by the potential at the atoms farthest from the cores. A charge counts only where our own test finds its carriers bound to the defect, and not spread through the cell or along a core. A carrier that only a hybrid's own relaxation would trap is missed.", "search": "At the core the learned potential PET-MAD made 57 relaxations, from unlike sites and from random leaps. At each charge of the main search another learned potential relaxed 37 starts. DFT relaxed 23 structures: the lowest of those and some sites picked for their strain or bonding, and at other charges its own lowest and some with a bond opened. The perfect crystal was searched likewise, with 3 in DFT.", "known_errors": "This kind of calculation missed its small check against measurements. In Si, r²SCAN binds neutral O 44% and neutral B 90% more strongly than measured, and neutral Au 53% more weakly, though measurements average over sites. A weaker check of sites, mostly against images of nitride alloys, passed with 9 of 10: in eight cases in GaN, AlN and diamond (four from one experiment) r²SCAN puts the solute on the observed side of the core, as its size alone would, and in GaN it picks the dislocation that gathers more Al, but not the one that gathers more Mg. Binding energies in other hosts, and the charge levels, are unchecked. In 15 repeats, a cell with 1.8 times the atoms changed r²SCAN's binding by 0.025 eV (3%) on average, and by up to 0.08 eV (20%) for a charged dopant in GaAs. In 5, a longer line changed it by 0.016 eV (1%) on average. In 29 random cases, two searches from different seeds, one twice as wide and neither with exchanges of atoms, gave main values within 0.05 eV in 25. For a vacancy and an interstitial in SiC they differed by 0.6 and 0.7 eV (19 and 66%). In 6 cases the energy at some charge differed by over 0.1 eV, so the other charges and the levels are less sure. On 67 bindings in 14 semiconductors, r²SCAN in VASP differed by 0.024 eV (2%) on average, and at most by 0.18 eV (43%), for Cu in InP. That leaves out five in which VASP ended in another spin state, and those in which it gave no value. In 58 tests of r²SCAN, PBEsol and RPBE on small cells, these settings gave forces within 0.5% of those at 600 eV with the default cores.", "charge": {"at_the_core": 0, "in_the_perfect_crystal": 0}, "binding_energy_eV": {"r²SCAN": 0.96, "HSE06": 0.97, "dielectric-dependent r²SCAN hybrid": 0.99}, "agreement": "All find attraction. They span 0.03 eV, or 3% of their mean size.", "by_charge": {"+2": {"r²SCAN at the core": "leaves holes in a band", "r²SCAN in the perfect crystal": "leaves holes in a band"}, "0": {"r²SCAN at the core": "4 In at 2.84–2.96 Å, 0.0 μB", "r²SCAN in the perfect crystal": "4 In at 2.80 Å, 0.0 μB", "binding_eV": {"r²SCAN": 0.96, "HSE06": 0.97}}, "−1": {"r²SCAN at the core": "4 In at 2.85–2.97 Å, 1.0 μB, but not stable while the clean core is neutral, so the core itself may hold these carriers", "r²SCAN in the perfect crystal": "not calculated"}, "−2": {"r²SCAN at the core": "4 In at 2.84–2.99 Å, 0.0 μB, but not stable while the clean core is neutral, so the core itself may hold these carriers", "r²SCAN in the perfect crystal": "leaves electrons in a band"}}, "charge_levels": {"about": "Transitions between the charges that count, in eV above the perfect crystal's valence edge, so with no shallow, hydrogen-like ones. HSE06 has only the charges that r²SCAN makes stable, or nearly so, in or near its gap, at the core or in the crystal. The core's are given only within the window in which the clean core stays neutral, as judged by the clean array's bands and by opening or forming a bond to trap two carriers, with like trials of one.", "r²SCAN": {"crystal's_gap": 1.03, "in_the_perfect_crystal": "none found", "window": [0.22, 0.89], "at_the_core": "none found", "binding_eV_with_the_Fermi_level_at_the_window's_ends": [0.96, 0.96]}, "HSE06": {"crystal's_gap": 1.36, "in_the_perfect_crystal": "none found", "window": [0.24, 1.2], "at_the_core": "none found", "binding_eV_with_the_Fermi_level_at_the_window's_ends": [0.97, 0.97]}}, "by_place": {"about": "r²SCAN's binding at each unlike place that it relaxed, with the charge 0 there and in the perfect crystal.", "columns": ["x from the core's middle (Å)", "y", "the clean site's volume (% over the crystal's)", "nearest atoms", "binding (eV)"], "rows": [[0.2, -3.2, 14.2, "4 In at 2.84–2.96 Å", 0.96], [-3.8, -3.6, 3.0, "4 In at 2.83–2.88 Å", 0.42], [-2.2, -0.3, 0.7, "4 In at 2.76–2.89 Å", 0.15], [-10.0, 10.0, -0.1, "4 In at 2.80–2.81 Å", 0.0, "between the dislocations"], [-0.3, 3.0, -4.7, "5 In at 2.80–3.37 Å", -0.11]]}, "structures_in_r²SCAN": {"about": "Of the main states. Atoms are given in Å from the guest, with z along the line, and at the core y normal to {111}. The crystal's nearest neighbours are 2.56 Å apart. A Löwdin charge depends on its basis, and suits only a comparison of the two places.", "clean_core": {"period_ang": 4.18, "in_8.35_ang_of_line": {"rings_of_3_4_5_or_7_atoms": {"5": 2, "7": 6}, "atoms_without_their_four_usual_neighbours": {"In bonded to 1 In and 2 P": 2, "In bonded to 1 In and 3 P": 2}}, "shortest_and_longest_bonds_ang": {"In–P": [2.48, 2.73], "In–In": [2.75, 2.75]}, "least_and_greatest_bond_angle_deg": [92, 144]}, "at_the_core": {"ang_from_the_core's_middle": 3.2, "side": "away from the extra half-plane (stretched)", "clean_site's_Voronoi_volume_percent_over_the_crystal's": 14.2, "clean_site's_neighbours": {"In": 4}, "electron's_potential_energy_at_the_clean_site_over_the_far_atoms'_eV": -0.45, "nearest_atoms": "4 In at 2.84–2.96 Å", "ang_off_its_site": 0.13, "host_atoms_that_moved_over_0.3_bonds": 0, "Lowdin_charge_e": -0.04, "moment_added_to_the_cell_muB": 0.0, "atoms": ["Bi 0.00 0.00 0.00", "In -1.65 0.64 2.22", "In -0.13 -2.92 0.16", "In -1.68 0.66 -2.30", "In 2.86 0.67 0.40", "P -0.09 -0.09 -4.19", "P 3.82 -0.34 -1.74", "P -2.38 3.11 1.71", "P -0.08 -0.09 4.27", "P 1.10 -3.73 -1.94", "P 1.10 -3.73 2.29", "P -4.04 -0.33 2.05", "P -2.59 -3.75 0.09", "P 3.82 -0.34 2.52"]}, "in_the_perfect_crystal": {"nearest_atoms": "4 In at 2.80 Å", "ang_off_its_site": 0.01, "host_atoms_that_moved_over_0.3_bonds": 0, "Lowdin_charge_e": -0.04, "moment_added_to_the_cell_muB": 0.0, "relaxation_volume_from_the_cell's_pressure_ang3": 20.3, "atoms": ["Bi 0.00 0.00 0.00", "In -1.33 0.94 2.28", "In -1.33 0.94 -2.28", "In 2.64 0.94 0.00", "In -0.01 -2.80 0.00", "P 0.00 0.00 4.24", "P 0.00 0.00 -4.24", "P 3.68 0.00 2.12", "P 1.22 -3.47 2.12", "P 3.68 0.00 -2.13", "P 1.22 -3.47 -2.13", "P 2.45 3.48 0.00", "P -2.46 -3.47 0.00", "P -1.23 3.48 2.12", "P -1.23 3.48 -2.12", "P -3.69 0.00 2.12", "P -3.69 0.00 -2.12"]}}, "run_times": ["r²SCAN relaxation of the host alone in the dipole's cell, with a search for lower electronic states, in our DFT code (576 atoms): 53 s on one H200.", "a search of a defect's sites and shapes, with the learned potential PET-MAD, 2 runs (576 atoms): 111 to 169 s each on 16 vCPUs (Intel Xeon).", "r²SCAN relaxation of the defect in the dipole's cell, with a search for lower electronic states, in our DFT code, 23 runs (576 atoms): 50 to 561 s each on one H100.", "relaxations with a learned potential, and not DFT, 7 runs (576 atoms): 2 to 11 s each on one shared H100.", "r²SCAN relaxation of the host after the guest has left, in the dipole's cell, with a search for lower electronic states, in our DFT code, 4 runs (576 atoms): 57 to 60 s each on one H100.", "HSE06 single point of the defect in the dipole's cell, with a search for lower electronic states, in our DFT code, 3 runs (576 atoms): 123 to 126 s each on one H100.", "HSE06 single point of the host alone in the dipole's cell, with a search for lower electronic states, in our DFT code (576 atoms): 116 s on one H100.", "r²SCAN relaxation of carriers that the clean core traps, in the dipole's cell, with a search for lower electronic states, in our DFT code, 6 runs (576 atoms): 145 to 476 s each on one H100.", "HSE06 single point of carriers that the clean core traps, in the dipole's cell, with a search for lower electronic states, in our DFT code, 3 runs (576 atoms): 125 to 128 s each on one H100.", "dielectric-dependent r²SCAN hybrid single point of the defect in the dipole's cell, with a search for lower electronic states, in our DFT code (576 atoms): 162 s on one H100.", "dielectric-dependent r²SCAN hybrid single point of the host alone in the dipole's cell, with a search for lower electronic states, in our DFT code (576 atoms): 153 s on one H100.", "r²SCAN relaxation of the host alone in the perfect supercell, with a search for lower electronic states, in our DFT code (576 atoms): 46 s on one H100.", "r²SCAN relaxation of the defect in the perfect supercell, with a search for lower electronic states, in our DFT code, 3 runs (576 atoms): 51 to 72 s each on one H100.", "HSE06 single point of the defect in the perfect supercell, with a search for lower electronic states, in our DFT code (576 atoms): 121 s on one H100.", "HSE06 single point of the host alone in the perfect supercell, with a search for lower electronic states, in our DFT code (576 atoms): 111 s on one H200.", "dielectric-dependent r²SCAN hybrid single point of the defect in the perfect supercell, with a search for lower electronic states, in our DFT code (576 atoms): 164 s on one H100.", "dielectric-dependent r²SCAN hybrid single point of the host alone in the perfect supercell, with a search for lower electronic states, in our DFT code (576 atoms): 148 s on one H200."]}